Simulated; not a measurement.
{"formula": "MoAl5", "space_group": "P321", "property": "surface energy and work function", "of": {"face": "(0 0 0 1)", "terminations": ["MoAl2, with 3 Al at 2.19 Å and Al at 4.32 Å beneath it as cut", "3 Al, with MoAl2 at 2.20 Å, 3 Al at 4.40 Å, MoAl2 at 6.59 Å, 3 Al at 8.78 Å, MoAl2 at 10.97 Å, 3 Al at 13.17 Å, MoAl2 at 15.36 Å, 3 Al at 17.56 Å, MoAl2 at 19.77 Å, 3 Al at 21.96 Å and Al at 24.09 Å beneath it as cut"]}, "method": {"name": "r²SCAN on a slab", "program": "dft", "known_error": "In our r²SCAN tests, work functions were 0.2 eV too low on average and up to 0.7 (37 faces of 16 crystals), and five elements' mean surface energies within 21% of measurement; compounds' are untested."}, "notes": ["The surface stress is rough: in our test on one face of a metal, it went from 0.8 to 1.9 N/m with the mesh and the thickness.", "The cut breaks 29.0 Al–Al (2.73 to 2.75 Å) and 14.5 Mo–Al (2.75 Å) bonds per nm², for the two new faces together.", "The slab's two sides differ, so its energy and stress are their means, and any pair of numbers is in the order of the terminations.", "The slab is bare and stoichiometric. A learned potential (PET-OMat) chose its cut and starting positions, from which r²SCAN relaxed it, with its middle held. A reconstruction may have been missed, and no other thickness was tried."], "structure": {"cell": {"a": 4.89, "c": 43.873}, "sites": [["Mo", "2c", 0, 0, 0.1497], ["Mo", "2c", 0, 0, 0.351], ["Mo", "2d", "1/3", "2/3", 0.0496], ["Mo", "2d", "1/3", "2/3", 0.2508], ["Mo", "2d", "1/3", "2/3", 0.5496], ["Al", "2c", 0, 0, 0.0487], ["Al", "2c", 0, 0, 0.2502], ["Al", "2c", 0, 0, 0.4515], ["Al", "2d", "1/3", "2/3", 0.1502], ["Al", "2d", "1/3", "2/3", 0.3516], ["Al", "2d", "1/3", "2/3", 0.4487], ["Al", "2d", "1/3", "2/3", 0.6511], ["Al", "2d", "1/3", "2/3", 0.7498], ["Al", "2d", "1/3", "2/3", 0.8499], ["Al", "2d", "1/3", "2/3", 0.9486], ["Al", "3e", 0.6587, 0, 0], ["Al", "3f", 0.3421, 0, 0.5], ["Al", "6g", -0.0069, 0.3252, 0.6996], ["Al", "6g", -0.0076, 0.3264, 0.9001], ["Al", "6g", 0.0056, 0.6721, 0.2002], ["Al", "6g", -0.0092, 0.6661, 0.4004]], "relaxed_in": "r²SCAN", "starting_structure": "a measured one from the Crystallography Open Database", "slab": {"atoms": 60, "thickness_A": 43.9, "surface_cell": {"a": 4.89, "b": 4.89, "gamma": 120.0}}}, "values": {"mean_surface_energy_J_per_m2": 1.6, "work_function_eV": [4.23, 4.27], "mean_tensile_surface_stress_averaged_over_directions_N_per_m": 3.4, "outer_atoms_move_out_from_slab_middle_A": [{"Al": 0.13, "Mo": -0.17}, {"Al": 0.1}]}, "ground_state": {"method": "r²SCAN", "program": "dft", "energy_above_hull_meV_per_atom": 0, "magnetic_order": "none"}, "notes_on_the_results": {"notes": ["Another cut of this face gives 1.6 J/m², as the mean of its two sides."]}, "run_times": {"this_property": ["The learned potential PET-OMat, first guess at the structure, which DFT may not use (60 atoms): 20 s on 4 vCPUs (Intel Xeon).", "The learned potential PET-OMat, screening and relaxations of candidate slabs, 7 runs: from 7 s (at most 112 atoms) to 4.0 min (at most 200 atoms, 7 faces) on 16 vCPUs (AMD EPYC), summing to 9.3 min.", "r²SCAN relaxation in a fixed cell, 5 runs (cell with vacuum): from 38 s (60 atoms, 64 k-points, 6 steps) to 5.4 min (180 atoms, 8 k-points, 6 steps) on 16 vCPUs (AMD EPYC), summing to 14 min.", "r²SCAN single point, 8 runs: from 56 s (60 atoms, 288 k-points) to 7.0 min (180 atoms, 24 k-points, cell with vacuum) on 16 vCPUs (AMD EPYC), summing to 31 min.", "Together these used 15 vCPU-hours.", "These runs were for 5 cuts of its faces together."]}}